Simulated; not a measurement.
{"formula": "C12H16Br2MnN8", "space_group": "C2/c", "property": "magnetic ordering temperature, exchange couplings and magnons", "method": {"name": "r²SCAN+rVV10 fit to collinear orders' energies, with a classical Monte Carlo", "program": "The DFT code and UppASD 6.0.2", "known_error": "On insulators in our tests, it came within a quarter of the measured ordering temperature for 8 of 17, and was mostly too high."}, "notes": ["These values belong to the calculated collinear order, which may well not be the real one, and another order would have others.", "The couplings are from the energies of collinear orders, with the relaxed crystal held. 13 runs were made, in cells of up to 156 atoms. The k-meshes have 8 to 15 points.", "The model leaves out anisotropy, which can hold a collinear order against a small gain.", "The Curie–Weiss temperature is much rougher than an ordering temperature, and can have the wrong sign where couplings compete.", "A coupling's neighbours are the number of such pairs that an atom of its first site has, on average.", "With the same couplings, quantum spins S would have mean-field and Curie–Weiss temperatures (S + 1)/S times as large as these classical ones.", "For Cr, Mn, Fe and Ni, r²SCAN's couplings are about 1.2 to 2.2 times too strong (judging by Alaei et al., arXiv:2504.15764). Classical spins order too low, which partly hides that in the temperature.", "The remaining notes are on the crystal's structure and ground state.", "Without a U, the gap in r²SCAN+rVV10 of a compound with moments on an open d shell can be several times too narrow.", "r²SCAN+rVV10 can choose the wrong magnetic order, or give one to a crystal that really has none."], "caution": "Some of these results are doubtful; see the notes after them.", "structure": {"cell": {"a": 14.191, "b": 9.292, "c": 14.403, "beta": 119.65}, "sites": [["Mn", "4a", 0, 0, 0], ["C", "8f", 0.0463, 0.323, 0.4392], ["C", "8f", 0.0981, 0.3911, 0.3901], ["C", "8f", 0.1463, 0.2808, 0.364], ["C", "8f", 0.178, 0.445, 0.7082], ["C", "8f", 0.2289, 0.46, 0.1733], ["C", "8f", 0.2462, 0.081, 0.1845], ["N", "8f", 0.0613, 0.1807, 0.4433], ["N", "8f", 0.1222, 0.1581, 0.397], ["N", "8f", 0.1549, 0.0074, 0.1552], ["N", "8f", 0.1718, 0.0654, 0.7428], ["H", "8f", -0.0017, 0.3676, 0.4713], ["H", "8f", 0.0989, 0.5045, 0.3746], ["H", "8f", 0.0976, 0.4005, 0.6632], ["H", "8f", 0.1108, 0.1272, 0.7392], ["H", "8f", 0.1425, 0.0551, 0.3914], ["H", "8f", 0.1948, 0.2801, 0.3254], ["H", "8f", 0.2029, 0.4087, 0.097], ["H", "8f", 0.2471, 0.3527, 0.8735], ["Br", "8f", 0.081, 0.1902, 0.9128]], "relaxed_in": "r²SCAN+rVV10", "starting_structure": "a measured one from the Crystallography Open Database"}, "values": {"curie_temperature_K": null, "mean_field_temperature_K": null, "curie_weiss_temperature_K": -0.43, "model_keeps_the_order": false, "magnon_bandwidth_meV": null, "mean_spins_with_what_they_induce_μB": {"Mn": 5.0}, "chief_couplings": [{"pair": "Mn–Mn", "distance_Å": 7.2, "neighbours": 2, "J_meV": -0.01}, {"pair": "Mn–Mn", "distance_Å": 8.48, "neighbours": 4, "J_meV": -0.01}, {"pair": "Mn–Mn", "distance_Å": 8.56, "neighbours": 4, "J_meV": -0.01}, {"pair": "Mn–Mn", "distance_Å": 9.29, "neighbours": 2, "J_meV": -0.02}]}, "ground_state": {"method": "r²SCAN+rVV10", "program": "dft", "energy_above_hull_meV_per_atom": 218, "magnetic_order": "ferromagnetic", "kind_of_order_is_decided_in_this_method": false}, "notes_on_the_results": {"notes": ["They are fitted to E = −Σ J e·e over pairs of unit vectors, so a positive J favours parallel spins. There are 5 couplings, out to 9.3 Å, which take in those of longer bonds. The fit misses the energies by 0.00 meV per spin, where those energies span 0.08 meV per spin. One of the orders lies 0.08 meV per spin below the calculated order.", "All of one atom's couplings add up to: Mn −0.11 meV.", "Cooled in UppASD, the model ends in a spiral or canted state, 0.08 meV per spin below this order. In that state the Mn–Mn pairs at 8.48 Å that are parallel in this order have a mean cosine of 0.00, and the Mn–Mn pairs at 9.29 Å that are parallel in this order have a mean cosine of −1.00.", "In a classical Monte Carlo (UppASD) the cooled state orders at 0.10 K, against 0.21 K in mean field. Since that state isn't the collinear order that was calculated, neither of its temperatures is given as a value. The order's stiffness depends on distant couplings, which stand in for all longer ones, so the Monte Carlo's figure is rough.", "The remaining notes are on the crystal's structure and ground state.", "Its volume ends 6% smaller than in the measured structure from which it began. The calculation leaves out thermal and zero-point expansion.", "The magnetic order is undecided, since the lowest states are too close to rank with confidence. The spins lie 7.2 Å or more apart and hardly couple, so they would be paramagnetic at all but the lowest temperatures.", "The gap depends on the order: in r²SCAN+rVV10 and on the same k-points, another state, with opposed spins and no net moment, has a gap that is 0.08 eV wider."]}, "run_times": {"this_property": ["r²SCAN+rVV10 single point, 13 runs (spin-polarised): from 17 s to 66 s (both of those: 156 atoms, 8 k-points) on 16 vCPUs, summing to 8.2 min.", "UppASD, classical Heisenberg Monte Carlo temperature scan with the model's ground state (2 spins and 12 couplings per cell, supercells of some thousands of spins): 27 s on 16 vCPUs (Intel Xeon).", "Together these used 2.3 vCPU-hours."]}}